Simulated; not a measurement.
{"formula": "Ga4As3P", "space_group": "P-43m", "property": "point defect", "of": {"defect": "P on As's site"}, "method": {"name": "r²SCAN supercell at one k-point, searched from several starting structures in PBEsol, corrected for its size, and set against HSE06's band edges", "program": "VASP 6.6.1, with our DFT code for the band edges and the permittivity, and pydefect 0.10.1 for the correction", "known_error": "This sort of defect wasn't checked systematically, but donors' levels deeper than 0.1 eV were 0.4 eV from measured ones on average, and anion vacancies' 0.6 eV; formation energies were 0.5 eV off for Schottky and Frenkel pairs, nearly all in halides, and a like calculation of neutral oxygen vacancies was 0.8 eV off."}, "notes": ["An electron that might trap itself beside it wasn't sought. Only the nearest neighbours are listed, so longer bonds may be left out.", "The remaining notes are on the crystal's structure and ground state.", "The gap in r²SCAN is typically 20 to 30% too narrow, by our tests."], "caution": "Some of these results are doubtful; see the notes after them.", "structure": {"cell": {"a": 5.611}, "sites": [["Ga", "4e", 0.2457, 0.2457, 0.2457], ["As", "3c", 0, 0.5, 0.5], ["P", "1a", 0, 0, 0]], "relaxed_in": "r²SCAN", "starting_structure": "an ordered model of a disordered alloy, made by putting other elements into a structure from the Materials Project or the Crystallography Open Database and relaxing it with the learned potential PET-OMat"}, "values": {"host_band_gap_eV": 1.67, "stable_charges": [0], "transition_levels": [], "formation_energy_with_fermi_level_at_valence_band_top_eV": {"0": 0.01}, "formation_energy_with_fermi_level_in_mid_gap_eV": 0.01, "growth_for_these_energies": {"favours_the_defect": "most", "chemical_potentials_from_elements_at_0_K_eV": {"P": -0.14, "As": 0.0}, "in_equilibrium_with": ["the phases into which the crystal would decompose, in its place", "solid GaP from the Materials Project"]}}, "ground_state": {"method": "r²SCAN", "program": "our DFT code", "energy_above_hull_meV_per_atom": 5, "magnetic_order": "none"}, "notes_on_the_results": {"notes": ["Charges from +2 to −2 were calculated, in a supercell of 48 atoms whose images lie 9.7 Å apart. There, at one mean-value k-point, away from Γ, VASP relaxed 13 defect structures with PBEsol, and then, with r²SCAN, the best at each charge that the defect held. A relaxation stops, often at its first step in the second functional, once it is predicted to gain under 4 meV more in the first or 8 meV in the second, and that gain is counted. One that runs out of steps may have up to 50 meV left. The size correction (after Kumagai and Oba) uses a static permittivity of 12.9.", "Aligned by the mean electrostatic potential, HSE06's valence-band top lies 0.18 eV below r²SCAN's, and its conduction-band bottom 0.23 eV above r²SCAN's, whose gap is 1.26 eV with the supercell's settings. Unless it is said below, a deep level stays put while those edges move, so its depth changes by that edge's shift.", "The defect is neutral at every Fermi level, with no level in the gap.", "At a charge of 0, it has 4 Ga at 2.38 Å, where As had 4 Ga at 2.44 Å.", "These energies put the crystal 5 meV per atom above its competing phases of other formulas, which is within the functional's error, so it is taken as level with them, which narrows the chemical potentials' range or fixes them.", "With the Fermi level at the valence-band top, the formation energy is 2.44 eV at a charge of +2. By these runs that charge is never stable, and in a larger cell the defect may not keep it."]}, "run_times": {"this_property": ["Our DFT code, r²SCAN single point (8 atoms, 54 k-points): 6 s on 4 vCPUs (AMD EPYC).", "Our DFT code, HSE06 single point with band energies (8 atoms, 5×5×5 k-mesh, bands at 2 k-points): 35 s on 16 vCPUs (AMD EPYC).", "Our DFT code, r²SCAN single point with band energies (8 atoms, 5×5×5 k-mesh, bands at 4 k-points): 7 s on 4 vCPUs (AMD EPYC).", "Our DFT code, r²SCAN DFPT Γ-point phonons, permittivity and Born charges with their ground state (8 atoms, 128 k-points, 432-point k-mesh for the density and further k-points of its own for the field's response): 66 s on 16 vCPUs (AMD EPYC).", "pydefect, finite-size charge corrections, 13 runs: 2 s each on 4 vCPUs, summing to 26 s.", "Its runs, timed or not, include those on the perfect crystal, and any on an element, but not those behind its hull of competing phases."]}}